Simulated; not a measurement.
{"material": "amorphous SiO₂/largely crystalline HfO₂ with an oxide layer of 75% Nb and 25% Th", "family": "dipole layers between amorphous silica and largely crystalline hafnia", "design": {"dopant": "Nb", "codopant": "Th", "share": 25}, "added_cations_1e14_per_cm2": {"Nb": 5.44, "Th": 1.81}, "method": "Learned potentials made this structure. NEP89 quenched the two films, and PET-MAD relaxed them, and then, with every mass set to 25 u, melted the middle of the stack at 5000 K, held it at 3200 K for 4.5 ps, cooled it to 1400 K in 9 ps and then to 100 K, and relaxed it. r²SCAN at 500 eV (PAW, Γ point, dipole correction) then relaxed it for up to 12 steps, towards 0.12 eV/Å. Atoms tagged 0 stayed where the potentials put them, and those tagged 2 moved as one body. The undoped stacks' and crystalline oxides' values were calculated beforehand in the DFT code, with the same PAW files. A threshold shift is the vacuum step of a blank, which is the same stack with a layer of HfO₂, less this stack's.", "check_against_measurements": "This method missed its check: for six elements, differences between mean shifts were 0.32 V off, where 0.25 was allowed and predicting no change gives 0.44. That supports a large change's direction, and not its size. The other quantities are unchecked. No measured shift was compared for Nb. No measured shift was compared for Th.", "limits": "There is no silicon channel, gate metal or fixed charge, and the layer was put at the interface by hand. The potentials have no explicit long-range electrostatics. PET-MAD's energies favour large dipoles more than r²SCAN's do, so it probably exaggerates differences between layers. The slab's free faces can set its gap. The melt's height is fixed by an assumed volume for each oxide, which the added thickness mostly repeats.", "note": "This is one small glass. Its step scatters from glass to glass by 0.6 to 1.2 V, depending on the layer, so only the mean of many is a prediction. A state's shares are as the DFT code divides it among the atoms, and another division would give other shares.", "zero_of_the_shifts": "The blank only adds HfO₂ to HfO₂, which should shift nothing, yet its vacuum step lies 0.26 ± 0.05 V from that of the stack with no layer, for an unknown cause. So the zero of these shifts is unsure by about that much, and those from the blank were mostly more negative than the measured ones. This layer's mean shift is negative from the blank and positive from the stack with no layer, so the calculation doesn't show which way it moves a threshold.", "threshold_shift_of_all_cells_V": {"mean": -0.131, "standard_error": 0.058, "cells": 126, "mean_from_the_stack_with_no_layer": 0.15}, "r2SCAN": {"vacuum_step_hafnia_less_silica_eV": -1.157, "slab_gap_eV": 3.085, "highest_filled_state_shares": {"O": 0.93, "Si": 0.0, "Hf": 0.07, "Nb": 0.0, "Th": 0.0}, "lowest_empty_state_shares": {"O": 0.31, "Si": 0.01, "Hf": 0.03, "Nb": 0.64, "Th": 0.01}, "threshold_shift_V": -0.436, "largest_force_left_eV_per_angstrom": 0.114, "dopants": {"Nb": {"effective_coordination_number": 4.44, "oxygen_bond_angstrom": 1.907, "share_of_its_oxygens_on_Si": 0.32, "share_of_its_oxygens_on_Hf": 0.57}, "Th": {"effective_coordination_number": 5.29, "oxygen_bond_angstrom": 2.33, "share_of_its_oxygens_on_Si": 0.38, "share_of_its_oxygens_on_Hf": 0.62}}, "Si_O_Si_bridges": 42, "oxygens_on_one_Si": 13, "O_O_bonds": 0}, "structure_from_the_learned_potentials": {"cell_angstrom": [10.5, 10.5, 30.0], "elements": "O O O Si O O Si O O Si Si Si O O Si Si O Si O Si O Si Si Si O O Si O Si O O O Si Si O O Si O O Si O O Si O O O O O O O O O O Si O Si Si O O Si O O O O O O O O Si O O O O O O O Hf Hf Hf Hf Hf Hf O Hf O Hf O O O O Hf O Hf O O O Hf O O Hf O O O O O O Hf Hf O O O O Hf Hf O O O O O O O O O O Hf O O O O O Hf Hf Hf Hf O Hf O Hf O O O O O Hf O O Nb O Nb Nb Nb Th O O O O Th O O Nb O O O O O O O O O Nb O", "tags": "100100001000001110111101111100100010100001000010111100110001100001110101211222212111111212221122221122111111212121212111212221212211222212121221111111111111111111111111111", "positions_angstrom": [[6.079, 7.294, 14.326], [1.394, 6.51, 7.54], [8.62, 4.161, 5.282], [0.595, 6.637, 11.219], [8.257, 10.079, 8.822], [5.277, 7.773, 5.754], [3.845, 8.242, 6.322], [9.301, 0.424, 6.721], [4.801, 8.718, 9.808], [4.896, 7.31, 9.033], [1.675, 0.043, 8.908], [8.517, 4.153, 8.41], [9.757, 8.275, 7.454], [2.667, 0.768, 7.871], [7.986, 10.055, 10.486], [6.978, 2.5, 11.272], [4.618, 10.463, 11.68], [6.628, 7.547, 6.608], [4.499, 6.132, 10.04], [9.697, 8.94, 12.735], [4.045, 1.982, 9.968], [7.175, 8.48, 14.668], [4.367, 3.67, 6.325], [5.254, 9.052, 11.272], [9.309, 9.565, 11.272], [10.311, 5.227, 11.484], [8.714, 4.892, 11.302], [8.435, 8.415, 13.671], [2.022, 5.938, 6.157], [6.277, 7.185, 8.175], [7.529, 8.17, 16.248], [3.202, 4.806, 6.191], [3.911, 0.792, 6.86], [8.727, 9.536, 7.372], [6.416, 2.804, 9.755], [3.847, 7.892, 7.926], [4.112, 8.054, 17.656], [3.892, 2.138, 5.902], [4.679, 3.568, 7.914], [0.535, 7.675, 8.26], [0.061, 2.708, 6.451], [8.343, 3.332, 11.671], [7.195, 4.681, 5.953], [7.486, 8.92, 6.54], [1.434, 8.998, 8.504], [0.747, 5.16, 5.44], [4.86, 4.418, 14.912], [3.81, 9.864, 6.08], [0.156, 7.133, 9.744], [7.484, 0.967, 11.099], [6.859, 9.034, 11.16], [3.159, 2.003, 12.334], [7.202, 4.192, 7.491], [10.064, 4.243, 6.102], [7.738, 5.781, 12.209], [3.805, 6.273, 11.519], [5.148, 2.332, 8.843], [7.341, 6.294, 5.892], [0.371, 0.977, 8.707], [3.479, 1.003, 11.108], [2.246, 0.173, 10.436], [2.702, 7.331, 5.568], [9.688, 4.899, 7.553], [8.979, 2.593, 8.527], [5.714, 4.137, 5.475], [2.216, 6.458, 11.328], [4.229, 4.994, 12.375], [8.338, 5.013, 9.738], [9.943, 1.676, 7.575], [4.835, 9.239, 18.79], [5.21, 1.019, 7.856], [0.136, 7.663, 12.379], [10.033, 0.802, 24.718], [0.887, 5.926, 15.761], [3.25, 6.611, 17.024], [1.284, 3.195, 22.702], [3.036, 4.612, 23.183], [1.283, 1.95, 24.289], [8.289, 7.194, 24.293], [10.022, 0.487, 19.197], [6.535, 4.613, 23.182], [8.186, 3.432, 20.516], [3.07, 0.91, 17.463], [1.194, 7.22, 17.236], [4.442, 1.27, 19.877], [3.574, 0.408, 15.552], [8.219, 10.364, 18.91], [8.295, 8.444, 22.71], [8.36, 4.656, 19.034], [1.285, 5.723, 22.902], [10.036, 9.858, 23.196], [1.287, 8.444, 22.709], [1.161, 3.262, 20.512], [10.153, 7.453, 21.07], [10.039, 8.49, 24.672], [3.035, 8.492, 24.666], [8.285, 1.947, 24.288], [3.033, 3.245, 24.658], [4.895, 4.147, 18.675], [4.576, 4.998, 16.957], [10.034, 3.243, 24.663], [4.784, 0.474, 22.899], [10.078, 4.58, 21.014], [10.453, 10.03, 13.62], [6.342, 9.628, 20.974], [2.619, 8.566, 18.278], [6.306, 0.27, 19.304], [1.586, 7.927, 20.653], [4.786, 5.727, 22.894], [1.053, 3.81, 18.587], [6.532, 3.244, 24.653], [3.014, 3.946, 20.958], [3.033, 9.86, 23.192], [9.571, 6.219, 19.705], [3.04, 6.05, 24.711], [6.441, 4.488, 21.095], [8.287, 0.47, 22.903], [0.316, 3.142, 16.093], [5.378, 6.972, 17.998], [0.166, 1.021, 17.436], [3.034, 0.804, 24.714], [1.713, 1.599, 19.484], [1.282, 0.472, 22.904], [4.782, 3.2, 22.699], [6.534, 9.861, 23.191], [9.444, 6.719, 17.595], [6.536, 6.05, 24.71], [1.002, 6.582, 19.126], [8.29, 3.195, 22.701], [8.287, 5.723, 22.899], [0.103, 0.034, 15.532], [4.882, 3.212, 20.405], [4.783, 1.95, 24.283], [4.788, 7.196, 24.289], [10.035, 6.048, 24.715], [10.036, 4.61, 23.187], [6.333, 9.886, 14.51], [1.286, 7.195, 24.294], [3.018, 3.608, 16.754], [6.537, 8.492, 24.663], [2.996, 9.559, 21.102], [4.786, 8.449, 22.707], [6.532, 0.804, 24.712], [2.95, 10.458, 19.329], [9.379, 4.637, 14.172], [3.402, 6.964, 20.601], [7.552, 6.752, 17.528], [9.79, 2.05, 20.424], [4.168, 8.06, 14.278], [3.959, 3.332, 13.481], [6.9, 1.033, 15.532], [5.416, 7.563, 20.588], [2.989, 6.828, 14.223], [3.291, 9.65, 13.971], [4.526, 7.761, 12.14], [0.813, 9.609, 19.742], [7.054, 4.76, 14.052], [8.604, 0.41, 15.707], [0.593, 8.861, 16.352], [1.7, 2.484, 17.407], [4.277, 8.858, 16.195], [1.773, 1.135, 15.327], [7.593, 7.135, 19.411], [6.787, 2.106, 20.042], [2.202, 3.879, 13.889], [6.084, 0.859, 17.164], [5.945, 2.951, 12.474], [7.278, 2.75, 15.037], [6.745, 5.375, 16.507], [0.569, 4.416, 14.827], [4.63, 1.805, 14.681]]}, "structure_after_r2SCAN": {"cell_angstrom": [10.5, 10.5, 30.0], "elements": "O O O Si O O Si O O Si Si Si O O Si Si O Si O Si O Si Si Si O O Si O Si O O O Si Si O O Si O O Si O O Si O O O O O O O O O O Si O Si Si O O Si O O O O O O O O Si O O O O O O O Hf Hf Hf Hf Hf Hf O Hf O Hf O O O O Hf O Hf O O O Hf O O Hf O O O O O O Hf Hf O O O O Hf Hf O O O O O O O O O O Hf O O O O O Hf Hf Hf Hf O Hf O Hf O O O O O Hf O O Nb O Nb Nb Nb Th O O O O Th O O Nb O O O O O O O O O Nb O", "tags": "100100001000001110111101111100100010100001000010111100110001100001110101211222212111111212221122221122111111212121212111212221212211222212121221111111111111111111111111111", "positions_angstrom": [[6.225, 7.192, 14.306], [1.394, 6.51, 7.54], [8.62, 4.161, 5.282], [0.68, 6.574, 11.18], [8.257, 10.079, 8.822], [5.277, 7.773, 5.754], [3.845, 8.242, 6.322], [9.301, 0.424, 6.721], [4.807, 8.706, 9.813], [4.896, 7.31, 9.033], [1.675, 0.043, 8.908], [8.517, 4.153, 8.41], [9.757, 8.275, 7.454], [2.667, 0.768, 7.871], [8.035, 10.012, 10.485], [7.049, 2.457, 11.225], [4.671, 10.42, 11.66], [6.628, 7.547, 6.608], [4.548, 6.098, 10.006], [9.812, 8.879, 12.692], [4.07, 1.976, 9.985], [7.327, 8.369, 14.649], [4.367, 3.67, 6.325], [5.303, 9.005, 11.269], [9.368, 9.512, 11.247], [10.403, 5.154, 11.405], [8.797, 4.863, 11.27], [8.568, 8.336, 13.629], [2.022, 5.938, 6.157], [6.277, 7.185, 8.175], [7.739, 8.018, 16.202], [3.202, 4.806, 6.191], [3.911, 0.792, 6.86], [8.727, 9.536, 7.372], [6.456, 2.759, 9.723], [3.847, 7.892, 7.926], [4.37, 7.939, 17.6], [3.892, 2.138, 5.902], [4.679, 3.568, 7.914], [0.535, 7.675, 8.26], [0.061, 2.708, 6.451], [8.408, 3.3, 11.614], [7.195, 4.681, 5.953], [7.486, 8.92, 6.54], [1.434, 8.998, 8.504], [0.747, 5.16, 5.44], [5.068, 4.333, 14.864], [3.81, 9.864, 6.08], [0.19, 7.109, 9.735], [7.551, 0.925, 11.106], [6.906, 8.988, 11.138], [3.233, 1.916, 12.371], [7.202, 4.192, 7.491], [10.064, 4.243, 6.102], [7.879, 5.752, 12.227], [3.884, 6.202, 11.499], [5.148, 2.332, 8.843], [7.341, 6.294, 5.892], [0.371, 0.977, 8.707], [3.523, 0.961, 11.109], [2.273, 0.163, 10.427], [2.702, 7.331, 5.568], [9.688, 4.899, 7.553], [8.979, 2.593, 8.527], [5.714, 4.137, 5.475], [2.295, 6.39, 11.296], [4.33, 4.913, 12.319], [8.34, 5.021, 9.731], [9.943, 1.676, 7.575], [5.117, 9.135, 18.701], [5.21, 1.019, 7.856], [0.238, 7.597, 12.341], [10.34, 0.652, 24.637], [1.096, 5.825, 15.722], [3.498, 6.502, 16.931], [1.591, 3.045, 22.621], [3.343, 4.463, 23.102], [1.59, 1.8, 24.209], [8.596, 7.045, 24.212], [10.294, 0.372, 19.146], [6.843, 4.464, 23.102], [8.479, 3.335, 20.417], [3.307, 0.767, 17.376], [1.447, 7.126, 17.164], [4.733, 1.154, 19.812], [3.771, 0.284, 15.449], [8.508, 10.223, 18.864], [8.602, 8.294, 22.63], [8.608, 4.594, 18.941], [1.592, 5.573, 22.822], [10.343, 9.709, 23.115], [1.594, 8.294, 22.629], [1.456, 3.161, 20.419], [10.434, 7.379, 20.986], [10.346, 8.341, 24.592], [3.342, 8.343, 24.585], [8.592, 1.798, 24.207], [3.34, 3.095, 24.577], [5.173, 4.025, 18.615], [4.82, 4.886, 16.913], [10.341, 3.094, 24.582], [5.091, 0.324, 22.818], [10.361, 4.48, 20.928], [10.592, 9.956, 13.569], [6.625, 9.497, 20.898], [2.894, 8.423, 18.265], [6.6, 0.158, 19.242], [1.881, 7.818, 20.561], [5.094, 5.577, 22.814], [1.3, 3.71, 18.508], [6.84, 3.094, 24.573], [3.317, 3.809, 20.888], [3.34, 9.711, 23.111], [9.862, 6.129, 19.648], [3.347, 5.9, 24.63], [6.742, 4.364, 21.017], [8.594, 0.321, 22.823], [0.553, 3.037, 16.042], [5.614, 6.848, 17.956], [0.394, 0.916, 17.379], [3.342, 0.654, 24.633], [2.013, 1.507, 19.406], [1.59, 0.322, 22.824], [5.089, 3.051, 22.619], [6.841, 9.712, 23.11], [9.706, 6.662, 17.531], [6.844, 5.901, 24.63], [1.268, 6.473, 19.047], [8.598, 3.045, 22.621], [8.594, 5.574, 22.818], [0.315, -0.054, 15.479], [5.186, 3.083, 20.34], [5.09, 1.8, 24.203], [5.095, 7.047, 24.208], [10.342, 5.899, 24.634], [10.343, 4.46, 23.107], [6.504, 9.786, 14.499], [1.594, 7.046, 24.213], [3.288, 3.476, 16.726], [6.845, 8.343, 24.582], [3.32, 9.412, 21.015], [5.093, 8.299, 22.626], [6.839, 0.654, 24.631], [3.242, 10.354, 19.256], [9.578, 4.525, 14.133], [3.648, 6.797, 20.538], [7.818, 6.606, 17.506], [10.079, 1.961, 20.33], [4.302, 7.898, 14.267], [4.16, 3.24, 13.44], [7.11, 0.916, 15.499], [5.656, 7.452, 20.519], [3.109, 6.681, 14.149], [3.447, 9.496, 13.926], [4.632, 7.676, 12.117], [1.12, 9.528, 19.68], [7.279, 4.664, 14.07], [8.803, 0.269, 15.683], [0.9, 8.79, 16.273], [1.951, 2.359, 17.342], [4.483, 8.751, 16.148], [1.984, 1.049, 15.266], [7.854, 7.041, 19.357], [7.091, 1.991, 19.966], [2.415, 3.809, 13.899], [6.355, 0.775, 17.158], [6.021, 2.886, 12.427], [7.496, 2.604, 14.926], [6.991, 5.238, 16.47], [0.778, 4.32, 14.784], [4.834, 1.705, 14.639]]}, "run_times": ["melt and quench of 2 cells with the learned potential PET-MAD, 64 runs (171 atoms): 2,318 to 5,538 s each on 4 vCPUs (AMD EPYC, Intel Xeon).", "r²SCAN relaxation, 128 runs (171 atoms): 137 to 704 s each on 16 vCPUs (AMD EPYC, Intel Xeon).", "HSE06 single point, 4 runs (171 atoms): 494 to 1,164 s each on 16 vCPUs (AMD EPYC, Intel Xeon)."]}